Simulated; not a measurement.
{"formula": "MnCr2Te4", "space_group": "Fdd2", "property": "magnetic ground state among collinear orders", "method": {"name": "r²SCAN", "program": "dft", "known_error": "On metals of V to Ni other than oxides and halides in our tests, it told rightly whether a magnet has a net moment or is an antiferromagnet in 82 of 96, made strong magnets' net moments 14% too large on average, and gave moments to 13 of 22 that have no magnetic order. Its competing phases and elements may have used any of our builds. Put on one zero, their energies agreed within 0.13 meV per atom in nine of ten, but about one magnetic run in fifty ended in another state."}, "notes": ["The moments are spins alone, and a site's is that within a sphere whose radius is about 0.4 of its atom's shortest bond.", "A label such as Te1 counts that element's sites, in the structure's order.", "The values with spin–orbit coupling rest on a further run, with no atom moved and the spins started along c. All the others leave it out.", "The polarisation is averaged over about 0.1 eV.", "Moments that are too large can reverse the polarisation's sign, as they do in iron.", "In our tests r²SCAN made most magnetic metals' net moments too large, a few by over half. A weak moment can be several times too large, and even a large one may not be real."], "caution": "Some of these results are doubtful; see the notes after them.", "structure": {"cell": {"a": 12.509, "b": 13.926, "c": 8.209}, "sites": [["Mn", "8a", 0, 0, 0], ["Cr", "16b", 0.0112, 0.2438, 0.768], ["Te", "16b", 0.1157, 0.3308, 0.022], ["Te", "16b", 0.1253, 0.0829, 0.265]], "relaxed_in": "r²SCAN", "starting_structure": "a calculated one from the Alexandria database"}, "values": {"magnetic_order": "ferromagnetic", "kind_of_order_is_decided_in_this_method": true, "net_moment_μB_per_formula_unit": 11.0, "magnetisation_T": 0.72, "site_moments_μB": {"Mn": 4.19, "Cr": 3.47, "Te1": -0.19, "Te2": -0.14}, "spin_polarisation_at_fermi_level_percent": 98, "with_spin_orbit": {"sizes_of_spin_moments_μB": {"Mn": 4.19, "Cr": 3.48, "Te": 0.16}, "net_spin_moment_μB_per_formula_unit": 11.05}, "without_it_on_the_same_k_points": {"sizes_of_spin_moments_μB": {"Mn": 4.19, "Cr": 3.48, "Te": 0.17}, "net_spin_moment_μB_per_formula_unit": 11.02}, "list_of_orders": [{"order": "parallel spins", "energy_meV_per_magnetic_atom": 0}, {"order": "Cr opposed to Mn (spins opposed in all of the Cr–Mn pairs at 3.27 Å, all at 3.90 Å, all at 5.20 Å, none of the Cr–Cr pairs at 5.23 Å and none at 5.29 Å)", "energy_meV_per_magnetic_atom": 53}, {"order": "spins opposed in all of the Cr–Mn pairs at 3.27 Å, none at 3.90 Å, all at 5.20 Å, all of the Cr–Cr pairs at 5.23 Å and all at 5.29 Å", "energy_meV_per_magnetic_atom": 64}]}, "ground_state": {"method": "r²SCAN", "program": "dft", "energy_above_hull_meV_per_atom": 78}, "notes_on_the_results": {"notes": ["By their coarse meshes of k-points, the list's energies can be several meV off.", "The crystal lies 78 meV per atom above another structure of this formula, one built by analogy with a form of MnCr₂S₄, in space group Fd-3m.", "This is the lowest state found from ten collinear starts. The list's distances and energies, per Mn or Cr atom, are from rougher runs with fewer k-points, on the structure relaxed from parallel spins. With the two compared states relaxed and with the full k-points, the best other state lies 44 meV per Mn or Cr atom higher. The list leaves out further states, from +72 up.", "It isn't a half-metal: the minority spin has a gap of 0.47 eV, but the Fermi level lies 0.15 eV below it."]}}